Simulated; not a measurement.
{"material": "amorphous SiO₂/largely crystalline HfO₂ with an oxide layer of 50% V and 50% Y", "family": "dipole layers between amorphous silica and largely crystalline hafnia", "design": {"dopant": "V", "codopant": "Y", "share": 50}, "added_cations_1e14_per_cm2": {"V": 3.63, "Y": 3.63}, "method": "Learned potentials made this structure. NEP89 quenched the two films, and PET-MAD relaxed them, and then, with every mass set to 25 u, melted the middle of the stack at 5000 K, held it at 3200 K for 4.5 ps, cooled it to 1400 K in 9 ps and then to 100 K, and relaxed it. r²SCAN at 500 eV (PAW, Γ point, dipole correction) then relaxed it for up to 12 steps, towards 0.12 eV/Å. Atoms tagged 0 stayed where the potentials put them, and those tagged 2 moved as one body. The undoped stacks' and crystalline oxides' values were calculated beforehand in the DFT code, with the same PAW files. A threshold shift is the vacuum step of a blank, which is the same stack with a layer of HfO₂, less this stack's.", "check_against_measurements": "This method missed its check: for six elements, differences between mean shifts were 0.32 V off, where 0.25 was allowed and predicting no change gives 0.44. That supports a large change's direction, and not its size. The other quantities are unchecked. No measured shift was compared for V. Measured with Y alone, in other stacks: −0.14 V for 0.1 nm of its oxide, and −0.22 V for 0.7 nm (Zheng et al., IEEE Transactions on Electron Devices, 2022).", "limits": "There is no silicon channel, gate metal or fixed charge, and the layer was put at the interface by hand. The potentials have no explicit long-range electrostatics. PET-MAD's energies favour large dipoles more than r²SCAN's do, so it probably exaggerates differences between layers. The slab's free faces can set its gap. The melt's height is fixed by an assumed volume for each oxide, which the added thickness mostly repeats.", "note": "This is one small glass. Its step scatters from glass to glass by 0.6 to 1.2 V, depending on the layer, so only the mean of many is a prediction. A state's shares are as the DFT code divides it among the atoms, and another division would give other shares.", "zero_of_the_shifts": "The blank only adds HfO₂ to HfO₂, which should shift nothing, yet its vacuum step lies 0.26 ± 0.05 V from that of the stack with no layer, for an unknown cause. So the zero of these shifts is unsure by about that much, and those from the blank were mostly more negative than the measured ones. This layer's mean shift is negative from the blank and positive from the stack with no layer, so the calculation doesn't show which way it moves a threshold.", "threshold_shift_of_all_cells_V": {"mean": -0.261, "standard_error": 0.068, "cells": 127, "mean_from_the_stack_with_no_layer": 0.007}, "r2SCAN": {"vacuum_step_hafnia_less_silica_eV": -0.946, "slab_gap_eV": 2.628, "highest_filled_state_shares": {"O": 0.96, "Si": 0.0, "Hf": 0.04, "V": 0.0, "Y": 0.0}, "lowest_empty_state_shares": {"O": 0.26, "Si": 0.01, "Hf": 0.01, "V": 0.7, "Y": 0.02}, "threshold_shift_V": -0.225, "largest_force_left_eV_per_angstrom": 0.119, "dopants": {"V": {"effective_coordination_number": 3.99, "oxygen_bond_angstrom": 1.741, "share_of_its_oxygens_on_Si": 0.17, "share_of_its_oxygens_on_Hf": 0.61}, "Y": {"effective_coordination_number": 5.86, "oxygen_bond_angstrom": 2.288, "share_of_its_oxygens_on_Si": 0.43, "share_of_its_oxygens_on_Hf": 0.57}}, "Si_O_Si_bridges": 41, "oxygens_on_one_Si": 14, "O_O_bonds": 0}, "structure_from_the_learned_potentials": {"cell_angstrom": [10.5, 10.5, 30.0], "elements": "O O O O O Si Si O O O O O O O Si O O Si O O O Si Si Si Si O O Si O O O Si O Si O O O O O O O Si O O O Si O Si O O Si Si O O Si O Si O O Si Si O O O Si O Si O O Si O Si Hf Hf Hf Hf Hf O O O O Hf O O Hf O Hf Hf Hf O O O O Hf O Hf O O O O O O O O O O O O O O O Hf Hf O Hf O Hf O O O Hf O Hf O O O O Hf O Hf O Hf Hf Hf O O O O O O O O O Hf V Y Y V O O O O Y V O O O O O O O O O O O V Y O", "tags": "111011110011111000011110100010110000011011011000010000010010110001100001212121212122212122111222111222212211211212212212111122111111212212212211111111111111111111111111", "positions_angstrom": [[2.784, 2.027, 16.138], [2.827, 4.18, 12.8], [2.346, 4.627, 10.184], [6.349, 4.383, 5.971], [6.838, 9.142, 9.236], [6.582, 2.594, 15.32], [1.837, 3.951, 11.575], [6.248, 6.099, 12.478], [3.03, 7.819, 6.324], [0.044, 4.913, 8.702], [10.429, 0.447, 9.98], [9.279, 4.161, 13.769], [8.011, 0.371, 10.884], [8.743, 6.071, 11.856], [4.735, 0.738, 13.815], [4.617, 9.996, 6.492], [5.6, 1.878, 5.978], [1.66, 4.864, 8.758], [2.139, 3.711, 7.726], [1.75, 2.335, 11.242], [7.403, 8.401, 11.758], [2.896, 0.849, 17.314], [2.609, 9.922, 9.062], [7.954, 4.515, 6.236], [7.301, 6.746, 11.461], [3.749, 8.804, 8.673], [10.024, 2.492, 7.657], [2.183, 3.877, 6.105], [6.557, 9.724, 16.086], [4.959, 3.397, 8.051], [5.071, 2.246, 14.535], [9.855, 5.304, 12.792], [3.728, 3.622, 5.675], [8.817, 10.15, 6.372], [9.662, 0.844, 5.64], [1.021, 2.878, 5.51], [1.15, 9.013, 8.67], [3.45, 1.186, 12.808], [6.827, 6.672, 9.865], [2.187, 6.271, 8.163], [0.382, 4.601, 11.771], [3.026, 1.346, 11.23], [5.723, 0.973, 8.45], [9.291, 8.624, 10.11], [2.663, 10.355, 10.647], [6.803, 7.678, 8.523], [1.872, 5.429, 5.696], [10.202, 9.527, 9.154], [5.679, 7.827, 7.354], [6.036, 0.16, 13.164], [5.149, 3.364, 6.423], [10.038, 2.383, 6.029], [9.385, 9.998, 7.873], [8.171, 4.303, 7.851], [5.798, 0.552, 6.868], [3.098, 0.91, 8.392], [9.48, 3.697, 8.599], [8.848, 3.365, 5.49], [9.598, 1.566, 12.342], [4.233, 8.568, 7.158], [7.836, 9.312, 10.479], [9.143, 2.845, 9.978], [7.244, 10.468, 6.488], [8.555, 5.945, 5.719], [9.135, 7.288, 6.438], [4.236, 2.072, 10.396], [4.438, 1.922, 8.794], [8.223, 7.359, 7.797], [0.26, 7.228, 6.616], [1.817, 6.752, 6.652], [8.934, 8.699, 5.637], [9.38, 1.42, 10.777], [0.962, 1.375, 24.074], [7.055, 4.915, 20.452], [3.556, 3.125, 22.989], [1.443, 8.422, 20.602], [8.804, 6.625, 22.966], [8.147, 3.096, 20.893], [2.44, 4.874, 22.694], [8.434, 6.555, 20.868], [7.685, 4.876, 22.682], [7.089, 0.34, 17.726], [4.927, 3.129, 24.463], [7.369, 10.119, 24.499], [6.221, 1.373, 24.086], [0.567, 10.215, 19.768], [3.557, 6.627, 22.987], [1.614, 4.766, 20.613], [8.802, 10.125, 22.965], [2.113, 3.122, 24.51], [3.962, 7.027, 17.647], [0.419, 7.847, 16.32], [2.087, 4.698, 16.116], [6.222, 4.875, 24.083], [10.171, 3.124, 24.441], [0.966, 4.872, 24.076], [6.067, 6.874, 20.202], [1.551, 10.452, 16.836], [4.317, 5.158, 14.78], [4.966, 1.381, 22.504], [4.967, 8.375, 22.502], [7.37, 6.625, 24.497], [2.112, 6.625, 24.503], [8.243, 10.225, 20.944], [7.686, 8.374, 22.678], [10.214, 1.378, 22.484], [8.757, 1.208, 18.819], [0.605, 3.193, 19.883], [10.214, 8.379, 22.486], [6.425, 1.31, 19.654], [5.359, 4.464, 19.58], [6.223, 8.372, 24.081], [9.441, 6.342, 18.879], [7.37, 3.126, 24.499], [0.965, 8.376, 24.074], [2.561, 5.065, 18.836], [3.555, 10.128, 22.986], [4.926, 10.128, 24.458], [2.6, 7.341, 15.259], [2.111, 10.126, 24.507], [6.076, 5.729, 14.428], [3.098, 6.709, 20.863], [0.065, 9.458, 17.95], [9.26, 8.355, 19.233], [10.172, 6.626, 24.44], [4.926, 6.626, 24.462], [4.195, 10.47, 17.502], [7.487, 8.406, 20.308], [8.455, 7.158, 17.06], [3.054, 3.672, 14.721], [6.281, 7.363, 15.498], [4.38, 6.125, 19.396], [8.803, 3.126, 22.966], [1.78, 1.42, 20.529], [2.438, 1.377, 22.691], [10.214, 4.873, 22.488], [6.562, 9.223, 18.815], [2.441, 8.379, 22.693], [4.964, 4.88, 22.503], [2.744, 10.09, 20.93], [10.17, 10.131, 24.44], [7.685, 1.374, 22.688], [0.525, 6.481, 20.394], [2.013, 6.466, 17.196], [7.852, 8.361, 16.032], [1.65, 0.553, 14.553], [4.584, 8.721, 16.236], [0.994, 7.651, 14.686], [10.0, 0.802, 14.724], [6.817, 4.176, 15.303], [1.536, 8.075, 18.603], [0.218, 6.382, 13.723], [1.043, 3.39, 17.637], [7.916, 1.422, 20.28], [8.8, 9.805, 17.001], [2.393, 1.67, 18.629], [6.472, 1.976, 16.784], [1.049, 9.05, 13.816], [8.639, 8.519, 14.581], [9.877, 2.993, 16.202], [2.892, 3.093, 20.993], [7.814, 1.965, 14.483], [1.106, 2.718, 14.226], [0.296, 5.472, 17.775], [3.859, 10.226, 14.739], [9.852, 2.585, 14.599], [8.194, 0.104, 13.435], [8.131, 4.921, 18.861]]}, "structure_after_r2SCAN": {"cell_angstrom": [10.5, 10.5, 30.0], "elements": "O O O O O Si Si O O O O O O O Si O O Si O O O Si Si Si Si O O Si O O O Si O Si O O O O O O O Si O O O Si O Si O O Si Si O O Si O Si O O Si Si O O O Si O Si O O Si O Si Hf Hf Hf Hf Hf O O O O Hf O O Hf O Hf Hf Hf O O O O Hf O Hf O O O O O O O O O O O O O O O Hf Hf O Hf O Hf O O O Hf O Hf O O O O Hf O Hf O Hf Hf Hf O O O O O O O O O Hf V Y Y V O O O O Y V O O O O O O O O O O O V Y O", "tags": "111011110011111000011110100010110000011011011000010000010010110001100001212121212122212122111222111222212211211212212212111122111111212212212211111111111111111111111111", "positions_angstrom": [[2.431, 2.276, 16.102], [2.557, 4.212, 12.803], [2.276, 4.702, 10.216], [6.349, 4.383, 5.971], [6.868, 9.164, 9.176], [6.234, 2.833, 15.152], [1.626, 4.011, 11.536], [5.956, 6.337, 12.478], [3.03, 7.819, 6.324], [0.044, 4.913, 8.702], [10.395, 0.45, 9.981], [8.999, 4.254, 13.684], [7.963, 0.405, 10.845], [8.464, 6.066, 11.767], [4.412, 0.895, 13.755], [4.617, 9.996, 6.492], [5.6, 1.878, 5.978], [1.66, 4.864, 8.758], [2.139, 3.711, 7.726], [1.558, 2.416, 11.094], [7.295, 8.472, 11.707], [2.484, 1.096, 17.258], [2.599, 9.926, 9.028], [7.954, 4.515, 6.236], [7.07, 6.831, 11.446], [3.749, 8.804, 8.673], [10.024, 2.492, 7.657], [2.183, 3.877, 6.105], [5.973, 10.031, 15.931], [4.959, 3.397, 8.051], [4.744, 2.424, 14.414], [9.598, 5.362, 12.696], [3.728, 3.622, 5.675], [8.817, 10.15, 6.372], [9.662, 0.844, 5.64], [1.021, 2.878, 5.51], [1.15, 9.013, 8.67], [3.149, 1.312, 12.728], [6.666, 6.702, 9.843], [2.187, 6.271, 8.163], [0.173, 4.673, 11.707], [2.847, 1.429, 11.137], [5.723, 0.973, 8.45], [9.278, 8.638, 10.118], [2.577, 10.408, 10.589], [6.803, 7.678, 8.523], [1.872, 5.429, 5.696], [10.202, 9.527, 9.154], [5.679, 7.827, 7.354], [5.701, 0.299, 13.082], [5.149, 3.364, 6.423], [10.038, 2.383, 6.029], [9.385, 9.998, 7.873], [8.171, 4.303, 7.851], [5.798, 0.552, 6.868], [3.097, 0.899, 8.328], [9.48, 3.697, 8.599], [8.848, 3.365, 5.49], [9.521, 1.567, 12.347], [4.233, 8.568, 7.158], [7.824, 9.342, 10.446], [9.124, 2.852, 9.968], [7.244, 10.468, 6.488], [8.555, 5.945, 5.719], [9.135, 7.288, 6.438], [4.109, 2.12, 10.349], [4.419, 1.919, 8.773], [8.223, 7.359, 7.797], [0.26, 7.228, 6.616], [1.817, 6.752, 6.652], [8.934, 8.699, 5.637], [9.353, 1.432, 10.773], [0.104, 1.599, 23.971], [6.342, 5.175, 20.296], [2.699, 3.349, 22.886], [0.49, 8.666, 20.453], [7.947, 6.849, 22.862], [7.243, 3.324, 20.793], [1.582, 5.098, 22.59], [7.724, 6.791, 20.74], [6.828, 5.1, 22.578], [6.196, 0.621, 17.673], [4.07, 3.353, 24.359], [6.512, 10.344, 24.396], [5.364, 1.598, 23.982], [-0.151, 10.63, 19.443], [2.7, 6.851, 22.883], [0.939, 5.0, 20.499], [7.945, 10.349, 22.862], [1.256, 3.347, 24.407], [3.29, 7.333, 17.604], [-0.103, 8.099, 16.082], [1.597, 4.974, 16.01], [5.364, 5.099, 23.979], [9.314, 3.349, 24.338], [0.108, 5.097, 23.972], [5.343, 7.137, 20.176], [1.243, 10.598, 16.729], [3.927, 5.384, 14.795], [4.109, 1.605, 22.4], [4.11, 8.599, 22.399], [6.513, 6.849, 24.393], [1.255, 6.85, 24.399], [7.41, 10.43, 20.839], [6.828, 8.598, 22.575], [9.356, 1.602, 22.381], [7.788, 1.513, 18.824], [-0.053, 3.424, 19.701], [9.357, 8.603, 22.383], [5.455, 1.415, 19.612], [4.656, 4.745, 19.412], [5.366, 8.597, 23.977], [8.819, 6.562, 18.742], [6.512, 3.35, 24.395], [0.108, 8.6, 23.97], [1.899, 5.307, 18.719], [2.697, 10.352, 22.882], [4.068, 10.352, 24.354], [2.133, 7.605, 15.129], [1.254, 10.35, 24.403], [5.657, 6.002, 14.415], [2.33, 6.88, 20.781], [-0.522, 9.715, 17.725], [8.807, 8.61, 19.254], [9.315, 6.85, 24.337], [4.068, 6.851, 24.359], [3.884, 10.835, 17.46], [6.838, 8.608, 20.146], [7.989, 7.513, 17.036], [2.674, 3.885, 14.749], [5.771, 7.599, 15.57], [3.675, 6.411, 19.348], [7.946, 3.35, 22.863], [1.069, 1.648, 20.379], [1.581, 1.602, 22.588], [9.357, 5.098, 22.385], [5.988, 9.244, 18.534], [1.584, 8.603, 22.589], [4.107, 5.104, 22.4], [1.866, 10.279, 20.829], [9.312, 10.355, 24.336], [6.828, 1.599, 22.584], [-0.195, 6.664, 20.303], [1.396, 6.728, 17.068], [7.293, 8.71, 16.032], [1.277, 0.724, 14.416], [4.068, 8.926, 16.213], [0.557, 7.88, 14.49], [9.626, 0.942, 14.802], [6.493, 4.416, 15.087], [0.825, 8.292, 18.5], [-0.129, 6.53, 13.581], [0.6, 3.66, 17.547], [6.95, 1.634, 20.255], [8.139, 10.138, 17.002], [1.887, 1.884, 18.549], [6.081, 2.306, 16.646], [0.564, 9.274, 13.6], [8.088, 8.806, 14.582], [9.416, 3.176, 16.189], [2.172, 3.328, 20.881], [7.473, 2.163, 14.35], [0.727, 2.87, 14.248], [-0.318, 5.714, 17.622], [3.473, 10.441, 14.691], [9.472, 2.719, 14.608], [7.869, 0.267, 13.368], [7.434, 5.21, 18.712]]}, "run_times": ["melt and quench of 2 cells with the learned potential PET-MAD, 64 runs (168 atoms): 2,280 to 5,525 s each on 4 vCPUs (AMD EPYC, Intel Xeon).", "r²SCAN relaxation, 128 runs (168 atoms): 89 to 735 s each on 16 vCPUs (AMD EPYC, Intel Xeon).", "HSE06 single point, 4 runs (168 atoms): 454 to 712 s each on 16 vCPUs (AMD EPYC)."]}